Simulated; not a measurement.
{"material": "amorphous SiO₂/largely crystalline HfO₂ with an oxide layer of 75% Eu and 25% La", "family": "dipole layers between amorphous silica and largely crystalline hafnia", "design": {"dopant": "Eu", "codopant": "La", "share": 25}, "added_cations_1e14_per_cm2": {"Eu": 5.44, "La": 1.81}, "method": "Learned potentials made this structure. NEP89 quenched the two films, and PET-MAD relaxed them, and then, with every mass set to 25 u, melted the middle of the stack at 5000 K, held it at 3200 K for 4.5 ps, cooled it to 1400 K in 9 ps and then to 100 K, and relaxed it. r²SCAN in VASP at 420 eV (PAW, Γ point, dipole correction) then relaxed it for up to 12 steps, towards 0.12 eV/Å. Atoms tagged 0 stayed where the potentials put them, and those tagged 2 moved as one body. A threshold shift is the vacuum step of a blank, which is the same stack with a layer of HfO₂, less this stack's. The learned potential is poor for open 4f shells, so it melted Y in place of Eu, and only the DFT relaxation tells the two apart. There Eu is trivalent, with its 4f electrons held in the core, so their levels are left out of the gap. Our DFT code has no PAW file of Eu, Gd or Yb with 4f in the core, so VASP calculated these cells. The undoped ones are our DFT code's.", "check_against_measurements": "This method missed its check: for six elements, differences between mean shifts were 0.32 V off, where 0.25 was allowed and predicting no change gives 0.44. That supports a large change's direction, and not its size. The other quantities are unchecked. No measured shift was compared for Eu.", "limits": "There is no silicon channel, gate metal or fixed charge, and the layer was put at the interface by hand. The potentials have no explicit long-range electrostatics. PET-MAD's energies favour large dipoles more than r²SCAN's do, so it probably exaggerates differences between layers. The slab's free faces can set its gap. The melt's height is fixed by an assumed volume for each oxide, which the added thickness mostly repeats.", "note": "This is one small glass. Its step scatters from glass to glass by 0.6 to 1.2 V, depending on the layer, so only the mean of many is a prediction. A state's shares are of its weight inside VASP's PAW spheres, and another division would give other shares.", "zero_of_the_shifts": "The blank only adds HfO₂ to HfO₂, which should shift nothing, yet its vacuum step lies 0.26 ± 0.05 V from that of the stack with no layer, for an unknown cause. So the zero of these shifts is unsure by about that much, and those from the blank were mostly more negative than the measured ones.", "threshold_shift_of_all_cells_V": {"mean": -0.453, "standard_error": 0.068, "cells": 128, "mean_from_the_stack_with_no_layer": -0.188}, "r2SCAN": {"vacuum_step_hafnia_less_silica_eV": -1.323, "slab_gap_eV": 4.257, "highest_filled_state_shares": {"Si": 0.0, "O": 0.91, "Hf": 0.01, "Eu": 0.07, "La": 0.01}, "lowest_empty_state_shares": {"Si": 0.0, "O": 0.14, "Hf": 0.86, "Eu": 0.0, "La": 0.0}, "threshold_shift_V": -0.542, "largest_force_left_eV_per_angstrom": 0.092, "dopants": {"Eu": {"effective_coordination_number": 5.3, "oxygen_bond_angstrom": 2.302, "share_of_its_oxygens_on_Si": 0.48, "share_of_its_oxygens_on_Hf": 0.52}, "La": {"effective_coordination_number": 5.42, "oxygen_bond_angstrom": 2.448, "share_of_its_oxygens_on_Si": 0.45, "share_of_its_oxygens_on_Hf": 0.55}}, "Si_O_Si_bridges": 41, "oxygens_on_one_Si": 14, "O_O_bonds": 0}, "structure_from_the_learned_potentials": {"cell_angstrom": [10.5, 10.5, 29.0], "elements": "Si O O O O Si O Si O O O O O O O O Si O O O O Si Si O Si Si Si Si O O O O O O O O O Si O O O Si Si O O O Si O Si Si Si Si O O Si O O O O O O O Si Si O O Si Si O Si O O O O O O O Hf O O O O O O Hf Hf Hf Hf Hf Hf Hf O O Hf Hf Hf Hf Hf Hf Hf Hf Hf Hf O O O O O Hf O O O Hf O O Hf O O O O O O O O O O O O O Hf O O Hf O O O O O Hf O O O O O O Eu Eu Eu O O O O Eu Eu O O O O La O O Eu La O", "tags": "00000110011001011111111110001000100000011011111001110100100101001111111022111212111212111222212111111221221221112122111222122212221122221112211211111111111111111111", "positions_angstrom": [[9.438, 1.567, 7.144], [3.667, 6.087, 7.304], [10.252, 8.343, 5.524], [7.912, 2.169, 7.297], [0.241, 3.894, 8.426], [7.792, 8.337, 11.945], [5.79, 1.923, 15.751], [0.986, 3.529, 7.052], [6.335, 0.138, 7.059], [6.113, 5.243, 11.268], [5.392, 0.689, 10.93], [3.45, 8.221, 8.827], [4.907, 9.695, 5.167], [1.722, 2.449, 10.058], [9.073, 8.654, 8.023], [9.039, 5.309, 16.858], [0.068, 4.844, 17.012], [8.875, 9.562, 12.312], [0.878, 5.036, 10.552], [2.809, 8.057, 13.843], [3.802, 9.992, 12.544], [4.596, 5.626, 10.685], [5.628, 0.427, 15.14], [3.564, 4.307, 10.5], [10.047, 4.899, 9.496], [6.342, 1.71, 7.414], [2.511, 9.424, 8.237], [1.383, 8.343, 5.727], [8.027, 7.458, 13.271], [2.467, 2.821, 7.174], [5.47, 8.047, 7.107], [5.261, 2.635, 6.598], [9.06, 1.464, 13.044], [9.355, 0.16, 6.364], [1.267, 4.969, 6.378], [10.402, 2.577, 6.288], [9.43, 6.233, 8.764], [3.481, 10.419, 5.579], [10.253, 1.352, 8.538], [1.86, 10.394, 9.334], [5.15, 6.329, 9.295], [2.72, 5.62, 6.057], [3.1, 9.641, 13.978], [8.69, 4.333, 10.255], [6.096, 2.044, 8.978], [3.667, 6.616, 11.519], [2.053, 3.785, 10.954], [7.583, 8.795, 5.779], [6.082, 9.27, 6.244], [6.603, 1.612, 10.426], [5.352, 10.284, 12.244], [9.408, 7.758, 9.368], [2.229, 6.995, 5.294], [8.015, 0.803, 10.539], [9.071, 9.065, 6.435], [2.196, 9.582, 5.008], [1.81, 3.463, 12.499], [1.453, 8.596, 7.333], [3.56, 4.339, 5.391], [8.127, 7.842, 10.442], [3.37, 10.364, 7.219], [0.24, 8.005, 10.226], [4.518, 7.212, 8.116], [3.714, 2.834, 6.078], [6.294, 8.989, 12.033], [8.203, 4.504, 12.818], [9.13, 0.574, 11.711], [7.488, 4.372, 11.386], [6.828, 2.846, 11.464], [0.867, 1.123, 9.705], [4.178, 10.136, 15.156], [3.457, 1.497, 5.148], [0.314, 9.807, 21.965], [3.819, 2.033, 22.173], [5.605, 8.638, 20.261], [1.725, 1.873, 16.351], [6.855, 9.971, 15.495], [7.317, 0.56, 23.554], [5.505, 3.394, 20.327], [7.313, 9.806, 21.967], [3.746, 5.381, 15.313], [3.795, 8.645, 18.224], [2.009, 5.919, 20.118], [5.565, 6.967, 23.985], [7.378, 4.597, 19.858], [3.817, 0.559, 23.552], [5.625, 2.042, 18.67], [7.332, 9.962, 19.758], [2.113, 6.481, 14.989], [2.066, 8.398, 22.449], [9.066, 3.151, 22.469], [9.064, 4.525, 23.938], [2.067, 1.71, 23.989], [9.065, 7.327, 17.919], [5.566, 8.397, 22.449], [0.11, 9.856, 19.884], [5.238, 4.746, 16.362], [2.278, 2.334, 18.16], [5.448, 7.436, 18.533], [3.84, 4.808, 19.825], [2.124, 7.406, 18.582], [7.315, 5.817, 23.564], [3.815, 5.818, 23.563], [0.934, 4.786, 15.684], [9.065, 6.966, 23.984], [5.564, 9.772, 23.916], [4.089, 3.638, 18.045], [2.064, 4.525, 23.938], [5.567, 3.149, 22.47], [0.178, 8.617, 18.246], [7.368, 8.36, 18.338], [2.104, 3.358, 20.095], [0.315, 5.816, 23.562], [0.305, 3.575, 18.069], [3.814, 4.557, 21.984], [0.316, 0.56, 23.552], [9.098, 0.589, 19.535], [1.973, 8.703, 20.251], [5.72, 0.742, 20.195], [0.315, 4.558, 21.983], [5.565, 4.525, 23.938], [7.316, 4.559, 21.983], [9.123, 2.98, 15.285], [0.316, 2.035, 22.174], [9.068, 9.77, 23.917], [2.064, 6.966, 23.983], [1.375, 0.605, 18.782], [3.816, 7.281, 22.168], [0.315, 7.28, 22.166], [9.066, 8.396, 22.45], [8.94, 5.886, 19.496], [9.107, 3.49, 20.361], [2.068, 3.149, 22.469], [9.067, 1.709, 23.991], [7.315, 7.28, 22.166], [7.318, 2.035, 22.175], [6.643, 4.552, 15.006], [5.722, 5.888, 19.846], [0.265, 4.761, 19.894], [5.569, 1.71, 23.992], [2.067, 9.772, 23.918], [1.882, 7.766, 16.48], [9.027, 8.64, 20.363], [3.811, 9.806, 21.964], [0.572, 6.02, 18.073], [3.829, 10.089, 19.822], [7.359, 2.712, 14.028], [8.551, 5.767, 14.648], [5.914, 0.735, 13.478], [0.099, 0.678, 11.065], [7.037, 3.513, 18.185], [9.891, 0.14, 16.047], [1.364, 10.083, 16.553], [1.602, 7.162, 11.744], [9.042, 7.646, 15.95], [3.727, 6.166, 18.3], [3.867, 1.123, 18.26], [0.707, 6.45, 13.546], [0.68, 2.387, 14.241], [6.145, 6.313, 17.035], [1.729, 10.42, 14.317], [8.694, 9.359, 14.744], [8.857, 1.856, 17.423], [6.99, 0.683, 18.072]]}, "structure_after_r2SCAN": {"cell_angstrom": [10.5, 10.5, 29.0], "elements": "Si O O O O Si O Si O O O O O O O O Si O O O O Si Si O Si Si Si Si O O O O O O O O O Si O O O Si Si O O O Si O Si Si Si Si O O Si O O O O O O O Si Si O O Si Si O Si O O O O O O O Hf O O O O O O Hf Hf Hf Hf Hf Hf Hf O O Hf Hf Hf Hf Hf Hf Hf Hf Hf Hf O O O O O Hf O O O Hf O O Hf O O O O O O O O O O O O O Hf O O Hf O O O O O Hf O O O O O O Eu Eu Eu O O O O Eu Eu O O O O La O O Eu La O", "tags": "00000110011001011111111110001000100000011011111001110100100101001111111022111212111212111222212111111221221221112122111222122212221122221112211211111111111111111111", "positions_angstrom": [[9.438, 1.567, 7.144], [3.667, 6.087, 7.304], [10.252, 8.343, 5.524], [7.912, 2.169, 7.297], [0.241, 3.894, 8.426], [7.71, 8.282, 11.875], [5.632, 1.864, 15.722], [0.986, 3.529, 7.052], [6.335, 0.138, 7.059], [6.099, 5.169, 11.206], [5.347, 0.639, 10.858], [3.45, 8.221, 8.827], [4.907, 9.695, 5.167], [1.708, 2.437, 10.047], [9.073, 8.654, 8.023], [9.036, 5.302, 16.8], [0.076, 4.868, 16.909], [8.818, 9.486, 12.216], [0.859, 5.023, 10.531], [2.698, 8.047, 13.743], [3.696, 9.944, 12.402], [4.592, 5.593, 10.649], [5.442, 0.384, 15.079], [3.544, 4.294, 10.43], [10.031, 4.888, 9.478], [6.342, 1.71, 7.414], [2.511, 9.424, 8.237], [1.383, 8.343, 5.727], [7.944, 7.397, 13.186], [2.467, 2.821, 7.174], [5.47, 8.047, 7.107], [5.261, 2.635, 6.598], [8.975, 1.35, 13.021], [9.355, 0.16, 6.364], [1.267, 4.969, 6.378], [10.402, 2.577, 6.288], [9.43, 6.233, 8.764], [3.481, 10.419, 5.579], [10.253, 1.352, 8.538], [1.854, 10.384, 9.337], [5.16, 6.328, 9.282], [2.72, 5.62, 6.057], [2.949, 9.636, 13.816], [8.672, 4.28, 10.191], [6.074, 2.049, 8.963], [3.684, 6.576, 11.512], [2.047, 3.781, 10.923], [7.583, 8.795, 5.779], [6.082, 9.27, 6.244], [6.57, 1.559, 10.391], [5.26, 10.234, 12.168], [9.352, 7.753, 9.354], [2.229, 6.995, 5.294], [7.981, 0.747, 10.479], [9.071, 9.065, 6.435], [2.196, 9.582, 5.008], [1.821, 3.471, 12.472], [1.453, 8.596, 7.333], [3.56, 4.339, 5.391], [8.031, 7.792, 10.369], [3.37, 10.364, 7.219], [0.157, 8.063, 10.215], [4.518, 7.212, 8.116], [3.714, 2.834, 6.078], [6.221, 8.952, 11.981], [8.201, 4.426, 12.734], [9.085, 0.502, 11.66], [7.471, 4.308, 11.317], [6.806, 2.784, 11.43], [0.857, 1.112, 9.706], [3.944, 10.168, 15.044], [3.457, 1.497, 5.148], [0.306, 9.75, 21.774], [3.81, 1.976, 21.982], [5.603, 8.61, 20.101], [1.651, 1.856, 16.236], [6.6, 9.852, 15.442], [7.309, 0.504, 23.363], [5.502, 3.339, 20.139], [7.305, 9.75, 21.776], [3.757, 5.375, 15.201], [3.786, 8.594, 18.042], [2.022, 5.845, 19.951], [5.557, 6.911, 23.794], [7.363, 4.568, 19.693], [3.808, 0.502, 23.362], [5.642, 2.008, 18.424], [7.337, 9.952, 19.581], [2.107, 6.424, 14.868], [2.057, 8.341, 22.259], [9.058, 3.094, 22.278], [9.056, 4.468, 23.748], [2.058, 1.654, 23.798], [9.072, 7.326, 17.841], [5.557, 8.341, 22.258], [0.119, 9.811, 19.725], [5.246, 4.786, 16.281], [2.301, 2.324, 18.004], [5.454, 7.425, 18.393], [3.854, 4.751, 19.67], [2.149, 7.342, 18.437], [7.306, 5.761, 23.373], [3.806, 5.761, 23.373], [0.934, 4.801, 15.582], [9.056, 6.91, 23.794], [5.556, 9.715, 23.726], [4.06, 3.626, 17.882], [2.055, 4.468, 23.747], [5.558, 3.093, 22.279], [0.193, 8.616, 18.085], [7.364, 8.357, 18.206], [2.128, 3.293, 19.947], [0.307, 5.76, 23.372], [0.364, 3.6, 17.947], [3.805, 4.501, 21.794], [0.308, 0.504, 23.362], [9.113, 0.546, 19.446], [1.947, 8.621, 20.092], [5.733, 0.72, 19.957], [0.306, 4.502, 21.792], [5.557, 4.469, 23.747], [7.308, 4.503, 21.792], [9.123, 3.005, 15.201], [0.307, 1.979, 21.983], [9.06, 9.713, 23.727], [2.056, 6.91, 23.792], [1.428, 0.583, 18.687], [3.807, 7.224, 21.977], [0.306, 7.224, 21.975], [9.057, 8.34, 22.259], [8.93, 5.853, 19.399], [9.095, 3.441, 20.16], [2.059, 3.093, 22.279], [9.058, 1.653, 23.8], [7.307, 7.224, 21.976], [7.309, 1.979, 21.984], [6.622, 4.536, 14.941], [5.739, 5.844, 19.675], [0.25, 4.75, 19.754], [5.56, 1.653, 23.801], [2.058, 9.716, 23.727], [1.887, 7.653, 16.367], [9.048, 8.574, 20.166], [3.802, 9.749, 21.774], [0.54, 6.042, 17.982], [3.773, 10.103, 19.621], [7.26, 2.668, 13.981], [8.65, 5.73, 14.533], [5.764, 0.685, 13.424], [0.066, 0.683, 11.06], [6.993, 3.539, 17.988], [9.809, 0.182, 15.985], [1.336, 10.025, 16.426], [1.573, 7.182, 11.682], [9.083, 7.667, 15.889], [3.758, 6.13, 18.174], [3.883, 1.121, 17.997], [0.618, 6.403, 13.484], [0.607, 2.313, 14.127], [6.168, 6.366, 16.881], [1.551, 10.396, 14.096], [8.545, 9.382, 14.693], [8.947, 1.924, 17.388], [7.076, 0.704, 17.907]]}, "run_times": ["melt and quench of 2 cells with the learned potential PET-MAD, 64 runs (164 atoms): 1,841 to 7,386 s each on 4 vCPUs (AMD EPYC, Intel Xeon).", "r²SCAN relaxation in VASP, 128 runs (164 atoms): 1,684 to 7,032 s each on 16 vCPUs (AMD EPYC, Intel Xeon).", "HSE06 single point in VASP, 4 runs (164 atoms): 1,469 to 5,395 s each on 16 vCPUs (AMD EPYC, Intel Xeon)."]}